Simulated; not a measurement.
{"formula": "LaCoPdSi2", "space_group": "I-4m2", "property": "altermagnetism and spin splitting", "method": {"name": "r²SCAN", "program": "dft", "known_error": "Its classing of a given order agreed with a second analysis for all 137 antiferromagnets in our tests, so it is as sure as the calculated order and structure."}, "notes": ["The remaining notes are on the crystal's structure and ground state.", "r²SCAN puts the magnetic metals Cr, Fe and Co too low in energy beside many of their compounds, so one that has been made can seem unstable, most of all where that element is among its competing phases.", "r²SCAN can give a metal moments that are too large, or that the real one lacks, and can choose the wrong order."], "caution": "The crystal's structure or ground state is in some doubt; see the notes after the results.", "structure": {"cell": {"a": 4.182, "c": 9.97}, "sites": [["La", "2a", 0, 0, 0], ["Co", "2c", 0, 0.5, 0.25], ["Pd", "2d", 0, 0.5, 0.75], ["Si", "4e", 0, 0, 0.3726]], "relaxed_in": "r²SCAN", "starting_structure": "a calculated one from the Open Quantum Materials Database"}, "values": {"is_altermagnet": false, "largest_spin_moment_within_a_sphere_μB": 1.53}, "ground_state": {"method": "r²SCAN", "program": "dft", "energy_above_hull_meV_per_atom": 15, "magnetic_order": "antiferromagnetic", "kind_of_order_is_decided_in_this_method": false}, "notes_on_the_results": {"notes": ["In the calculated order, spins are opposed in all of the Co–Co pairs at 4.18 Å and in half at 5.80 Å. The real crystal's pattern can be another.", "It isn't an altermagnet, since a translation takes one spin's atoms to the other's, which makes the two spins' bands the same at every k-point. None of the orders that were searched is one.", "The remaining notes are on the crystal's structure and ground state.", "The magnetic order is undecided, since the lowest states are too close to rank with confidence."]}}